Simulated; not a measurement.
{"formula": "CaAgBiF6", "space_group": "P4_2nm", "property": "Pockels effect", "method": {"name": "r²SCAN perturbation theory for χ⁽²⁾, the Raman tensors, the Born charges and the vibrations at Γ, in a clamped cell at 0 K and at low optical frequency", "program": "The DFT code, with our own scripts for combining those by Veithen, Gonze and Ghosez's formula", "known_error": "In our tests of χ⁽²⁾, from which the electrons' part follows, on 17 crystals with gaps over 1.5 eV in r²SCAN, a main entry was typically 15% from the one measured with infrared light and at worst 3 times it, in NaNO₂, and small entries were far rougher."}, "notes": ["The electrons' response keeps r²SCAN's own gap, which is about 3.8 eV on its k-mesh, though a mesh can miss the band edges. The electrons' part of r doesn't rest on the vibrations, and is given for its own best directions.", "Where a cation has a lone pair, as Pb, Bi and Sn can, r²SCAN can greatly overstate the polar distortion, as it did in PbTiO₃ and Sn₂P₂S₆.", "The tests that give the known error had no compound of Bi.", "The values leave out spin–orbit coupling.", "The remaining notes are on the crystal's structure and ground state.", "r²SCAN puts Cu's and Ag's filled d levels too high, so such a compound's gap is typically 1 to 2 eV too narrow, and can close.", "With spin–orbit coupling a gap in r²SCAN is usually too narrow, so it needn't be nearer the real one than the gap without."], "values": {"largest_r_pm_per_V": null, "largest_n3r_pm_per_V": null, "largest_n3r_over_the_permittivity_along_the_field_pm_per_V": null, "largest_electrons_part_pm_per_V": 0.73, "refractive_indices_for_light_polarised": {"across c": 1.573, "along c": 1.626}}, "structure": {"cell": {"a": 5.298, "c": 11.082}, "sites": [["Ag", "2a", 0, 0, 0], ["Ca", "2a", 0, 0, 0.3338], ["Bi", "2a", 0, 0, 0.6653], ["F", "4c", 0.1846, 0.1846, 0.4969], ["F", "4c", 0.1998, 0.1998, 0.1816], ["F", "4c", 0.1999, 0.1999, 0.8156]], "relaxed_in": "r²SCAN", "starting_structure": "a calculated one from the Alexandria database"}, "ground_state": {"method": "r²SCAN", "program": "dft", "energy_above_hull_meV_per_atom": 88, "magnetic_order": "none"}, "notes_on_the_results": {"notes": ["No r is given. A vibration at Γ is imaginary, at 40i cm⁻¹, so in r²SCAN the crystal would distort, unless zero-point motion or heat holds it. The ions' response is given only at a minimum. That vibration's kinetic energy is 53% F and 40% Bi. Moving the atoms along the vibration at 40i cm⁻¹ would lower the space group to Cm or Pc, or further, depending on how its components are combined."]}, "run_times": {"this_property": ["r²SCAN DFPT Raman tensors and χ⁽²⁾ with their ground state (18 atoms, 18 k-points, 32-point k-mesh for the density and further k-points of its own for the field's response): 68 s on 16 vCPUs (AMD EPYC).", "r²SCAN DFPT Γ-point phonons, permittivity and Born charges with their ground state (18 atoms, 32 k-points, further k-points of its own for the field's response): 32 s on 16 vCPUs (AMD EPYC).", "Together these used 27 vCPU-minutes."]}}